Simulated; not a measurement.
{"formula": "Ca2ZnMoO6", "space_group": "R3", "property": "refractive index and optical absorption", "method": {"name": "r²SCAN by independent particles, moved to HSE06's gap, without excitons, local fields, phonons or spin–orbit coupling", "program": "dft", "known_error": "In our tests on 54 crystals with direct gaps over 1.2 eV, it missed the refractive index measured below the gap by 3% on average, while Abbe numbers were about a quarter too high, and absorption near the edge was often only half the measured."}, "notes": ["The onsets share the error of HSE06's gap. In our tests on 25 oxides of early transition metals to which it gave 2 to 4 eV, HSE06 missed the measured gap, mostly an edge of absorption, by 0.4 eV on average, and was usually too wide.", "Coordinates of k are in the reciprocal axes of the conventional cell.", "The remaining notes are on the crystal's structure and ground state.", "The gap in r²SCAN is typically 20 to 30% too narrow, by our tests."], "structure": {"cell": {"a": 5.5, "c": 13.538}, "sites": [["Ca", "3a", 0, 0, 0], ["Ca", "3a", 0, 0, 0.4985], ["Zn", "3a", 0, 0, 0.7377], ["Mo", "3a", 0, 0, 0.2305], ["O", "9b", 0.0098, 0.4242, 0.9681], ["O", "9b", 0.0926, 0.7329, 0.8063]], "relaxed_in": "r²SCAN", "starting_structure": "a calculated one from the Alexandria database"}, "values": {"refractive_index_at_long_wavelengths": 2.21, "electronic_permittivity": 4.89, "refractive_index_at_589_nm": 2.31, "refractive_index_at_589_nm_by_polarisation": {"across c": 2.32, "along c": 2.28}, "birefringence_at_long_wavelengths": 0.037, "birefringence_at_589_nm": 0.039, "abbe_number": 16, "onset_of_direct_absorption_at_1_per_μm_eV": 3.89, "onset_above_band_gap_eV": 0.0, "onset_of_direct_absorption_at_10_per_μm_eV": 3.98, "direct_absorption_at_589_nm_per_μm": 0, "efficiency_of_an_ideal_solar_cell_0.5_μm_thick_by_direct_absorption_percent": 0.1}, "ground_state": {"method": "r²SCAN", "program": "dft", "energy_above_hull_meV_per_atom": 56, "magnetic_order": "none"}, "notes_on_the_results": {"notes": ["Every transition is moved up by 1.09 eV, which makes the least direct gap 3.89 eV, as in HSE06. That is also its band gap.", "The transition across r²SCAN's least direct gap, at the zone-boundary point k = (0.5, 0, 0.5), is weak: its Kane energy 2|p|²/m is 0.67 eV, as a mean over polarisations (0.81 across c and 0.40 along c). No transition at that point up to 3.0 eV higher has a mean Kane energy of 1 eV. But absorption is strong just above that gap, so the transition across the least direct gap doesn't describe the edge.", "Up to 11 eV, the mean ε₂, smoothed by 0.1 eV, has peaks of 6.7 at 5.5 eV and 5.6 at 9.5 eV."]}, "run_times": {"this_property": ["HSE06 single point with band energies (10 atoms, 4×4×4 k-mesh, bands at 3 k-points): 39 s on 16 vCPUs (Intel Xeon).", "r²SCAN single point with independent-particle optics (10 atoms, 5×5×5 k-mesh, 84 bands, k·p interpolation between the k-points): 55 s on 4 vCPUs (Intel Xeon).", "r²SCAN single point with independent-particle optics (10 atoms, 5×5×5 k-mesh, 1 k-point for the optics, 31 empty bands): 21 s on 4 vCPUs (Intel Xeon).", "Together these used 15 vCPU-minutes."]}}